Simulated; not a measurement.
{"formula": "Fr3RuH7", "space_group": "Fmm2", "property": "Mössbauer parameters", "of": {"nucleus": "99Ru"}, "method": {"name": "r²SCAN", "program": "dft", "known_error": "In our tests its isomer shifts missed 11 measured ones by 0.06 mm/s on average, of a range of 1.9."}, "notes": ["The parameters are for atoms at rest. Velocities are for the γ ray of 89.4 keV. The coupling is eQVzz, for the excited level's tabulated quadrupole moment Q of +231 mb (Stone, IAEA, INDC(NDS)-0833, 2021).", "The isomer shift is against Ru metal, from the density at the nucleus by a straight line that is fitted to the measured shifts of 11 sites. Four of those are complex ions, which we calculated in salts of our own choice. We haven't compared this nucleus's calculated couplings with measured ones.", "The values leave out spin–orbit coupling.", "The remaining notes are on the crystal's structure and ground state.", "Nearly all the compounds of Fr from which the hull is built are copies of like elements' compounds, so a missing competing phase is likelier than usual.", "The gap in r²SCAN is typically 20 to 30% too narrow, by our tests."], "values": {"sites": {"Ru": {"isomer_shift_mm_per_s": -0.12, "quadrupole_coupling_mm_per_s": -0.73, "Vzz_1e21_V_per_m2": -9.47, "asymmetry": 0.05, "Vzz_axis": "along b (towards a neighbouring H)"}}}, "structure": {"cell": {"a": 9.211, "b": 9.941, "c": 9.071}, "sites": [["Fr", "4a", 0, 0, 0], ["Fr", "8b", 0.25, 0.25, 0.2421], ["Ru", "4a", 0, 0, 0.4877], ["H", "4a", 0, 0, 0.6728], ["H", "8c", 0, 0.1744, 0.4882], ["H", "8d", 0.1012, 0, 0.3385], ["H", "8d", 0.1741, 0, 0.5382]], "relaxed_in": "r²SCAN", "starting_structure": "a guess, made by putting other elements into another crystal's structure, with its cell estimated from like compounds, by learned potentials and a fit to DFT's volumes"}, "ground_state": {"method": "r²SCAN", "program": "dft", "energy_above_hull_meV_per_atom": 0, "magnetic_order": "none"}, "notes_on_the_results": {"notes": ["By Löwdin's projections, Ru's d orbitals hold 7.50 electrons, and dxy + dx²−y² − (dxz + dyz)/2 − dz² is −0.53, with z along the axis of Vzz. These counts move charge from anions to cations, so they compare only between sites with like neighbours, and to about 0.03 electron. A positive imbalance makes Vzz more positive, but uneven p orbitals, which aren't counted, often outweigh it."]}, "run_times": {"this_property": ["r²SCAN single point with electric field gradients (11 atoms, 6×6×6 k-mesh): 14 s on 4 vCPUs (AMD EPYC).", "r²SCAN single point (11 atoms, 6×6×6 k-mesh): 16 s on 4 vCPUs (AMD EPYC).", "Together these used 2.0 vCPU-minutes."]}}